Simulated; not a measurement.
{"formula": "Sr6Ga5N", "space_group": "R-3c", "property": "surface energy and work function", "of": {"face": "(0 0 0 1)", "terminations": ["half a plane of Sr, with Ga at 0.30 Å beneath it as cut", "half a plane of Sr, with 3 Ga at 1.90 Å beneath it as cut"]}, "method": {"name": "r²SCAN on a slab", "program": "dft", "known_error": "In our r²SCAN tests, work functions were 0.2 eV too low on average and up to 0.7 (37 faces of 16 crystals), and five elements' mean surface energies within 21% of measurement; compounds' are untested."}, "notes": ["The surface stress is rough: in our test on one face of a metal, it went from 0.8 to 1.9 N/m with the mesh and the thickness.", "The cut leaves half of one plane on each side, and a face that ends in a whole plane can have very different values.", "The cut breaks 15.2 Sr–Ga (3.28 to 3.48 Å), 6.1 Ga–Ga (2.70 Å) and 3.0 Sr–N (2.59 Å) bonds per nm², for the two new faces together.", "The slab's two sides differ, so its energy and stress are their means, and any pair of numbers is in the order of the terminations.", "The slab is bare and stoichiometric. A learned potential (PET-OMat) chose its cut and starting positions, from which r²SCAN relaxed it, with its middle held. A reconstruction may have been missed, and no other thickness was tried."], "caution": "Some of these results are doubtful; see the notes after them.", "values": {"mean_surface_energy_J_per_m2": 0.87, "work_function_eV": [2.5, 1.95], "mean_tensile_surface_stress_averaged_over_directions_N_per_m": 0.6, "outer_atoms_move_out_from_slab_middle_A": [{"Sr": {"least": -0.07, "greatest": 0.16}}, {"Sr": {"least": -0.6, "greatest": -0.3}}]}, "structure": {"cell": {"a": 7.552, "c": 40.238}, "sites": [["Sr", "36f", 0.0127, 0.4454, 0.2027], ["Ga", "12c", 0, 0, 0.1953], ["Ga", "18e", 0.7931, 0, 0.25], ["N", "6b", 0, 0, 0]], "relaxed_in": "r²SCAN", "starting_structure": "a calculated one from the Materials Project", "slab": {"atoms": 48, "thickness_A": 13.4, "surface_cell": {"a": 7.55, "b": 13.08, "gamma": 90.0}}}, "ground_state": {"method": "r²SCAN", "program": "dft", "energy_above_hull_meV_per_atom": 0, "magnetic_order": "none"}, "notes_on_the_results": {"notes": ["Relaxing forms new Ga–N bonds of 1.92 Å.", "It moves Ga atoms by up to 2.7 Å, so the values are of a face that has rearranged, and may no longer end as it was cut.", "Another cut of this face gives 1.03 J/m², as the mean of its two sides.", "Another cut of this face gives 0.94 J/m²."]}, "run_times": {"this_property": ["The learned potential PET-OMat, first guess at the structure, which DFT may not use (24 atoms): 6 s on 4 vCPUs (AMD EPYC).", "The learned potential PET-OMat, screening and relaxations of candidate slabs, 3 runs (at most 112 atoms): from 72 s (1 face) to 7.3 min (14 faces) on 16 vCPUs (AMD EPYC), summing to 10 min.", "r²SCAN relaxation in a fixed cell, 6 runs (cell with vacuum): from 21 s (24 atoms, 25 k-points, 6 steps) to 3.8 min (48 atoms, 15 k-points, 11 steps) on 16 vCPUs (AMD EPYC), summing to 12 min.", "r²SCAN single point, 10 runs: from 20 s (24 atoms, 64 k-points, cell with vacuum) to 2.9 min (48 atoms, 200 k-points) on 16 vCPUs (AMD EPYC), summing to 18 min.", "Together these used 11 vCPU-hours.", "These runs were for 6 cuts of its faces together."]}}